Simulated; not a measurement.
{"formula": "Li2PbRuCl8", "space_group": "P-1", "property": "electric field gradients and quadrupole couplings", "method": {"name": "r²SCAN+rVV10", "program": "dft", "known_error": "In our tests on 74 crystals, none a known magnet or with a U, 83 quadrupole couplings lay typically 10% from the measured ones, but small ones can be far off, and in four salts with nearly degenerate d orbitals Fe's Mössbauer splittings were mostly 1.6 to 3 times too large."}, "notes": ["The gradients are for atoms at rest. Vzz is the tensor's principal value of largest size. A coupling is the size of eQVzz/h, for the isotope's tabulated quadrupole moment Q (Stone, IAEA, INDC(NDS)-0833, 2021). A site's number counts its element's sites in the structure's order.", "Spin–orbit coupling is left out, which can move the gradients at and beside Pb. In our tests it moved some heavy elements' by next to nothing, and Bi's in Bi₂Se₃ by over half.", "We haven't compared a gradient at Pb with measurement, so the known error doesn't cover it.", "The gradients are those of the magnetic state, whose order, uneven filling of the orbitals or slight distortion can give a site a gradient or an asymmetry that the structure's symmetry forbids. Where it makes a site's atoms differ, the largest is given. An NQR line leaves out the hyperfine field of that order, which would split it.", "The remaining notes are on the crystal's structure and ground state.", "Without a U, the gap in r²SCAN+rVV10 of a compound with moments on an open d shell can be several times too narrow.", "The magnetic orders were compared without spin–orbit coupling, which is strong on Ru, and can change which is lowest.", "r²SCAN+rVV10 can choose the wrong magnetic order, or give one to a crystal that really has none."], "caution": "Some of these results are doubtful; see the notes after them.", "structure": {"cell": {"a": 6.116, "b": 6.322, "c": 8.067, "alpha": 67.8, "beta": 89.27, "gamma": 79.83}, "sites": [["Li", "2i", 0.4675, 0.3212, 0.1938], ["Pb", "1a", 0, 0, 0], ["Ru", "1b", 0, 0, 0.5], ["Cl", "2i", 0.076, 0.2715, 0.2177], ["Cl", "2i", 0.1423, 0.2128, 0.6407], ["Cl", "2i", 0.3462, 0.7751, 0.5193], ["Cl", "2i", 0.4339, 0.7256, 0.0734]], "relaxed_in": "r²SCAN+rVV10", "starting_structure": "a calculated one from the Alexandria database"}, "values": {"sites": {"Li": {"Vzz_1e21_V_per_m2": 0.074, "asymmetry": 0.87, "isotope": "7Li", "quadrupole_coupling_size_MHz": 0.071, "highest_NQR_line_MHz": 0.04}, "Pb": {"Vzz_1e21_V_per_m2": 25.0, "asymmetry": 0.5}, "Ru": {"Vzz_1e21_V_per_m2": 15.4, "asymmetry": 0.7, "isotope": "101Ru", "quadrupole_coupling_size_MHz": 171, "highest_NQR_line_MHz": 47.5}, "Cl1": {"Vzz_1e21_V_per_m2": 15.2, "asymmetry": 0.37, "Vzz_axis": "towards a neighbouring Ru", "isotope": "35Cl", "quadrupole_coupling_size_MHz": 30.0, "highest_NQR_line_MHz": 15.3}, "Cl2": {"Vzz_1e21_V_per_m2": 15.7, "asymmetry": 0.49, "Vzz_axis": "towards a neighbouring Ru", "isotope": "35Cl", "quadrupole_coupling_size_MHz": 31.0, "highest_NQR_line_MHz": 16.1}, "Cl3": {"Vzz_1e21_V_per_m2": 16.3, "asymmetry": 0.1, "Vzz_axis": "towards a neighbouring Ru", "isotope": "35Cl", "quadrupole_coupling_size_MHz": 32.2, "highest_NQR_line_MHz": 16.1}, "Cl4": {"Vzz_1e21_V_per_m2": 5.12, "asymmetry": 0.31, "Vzz_axis": "at 62° to its shortest bond (to Li)", "isotope": "35Cl", "quadrupole_coupling_size_MHz": 10.1, "highest_NQR_line_MHz": 5.13}}}, "ground_state": {"method": "r²SCAN+rVV10", "program": "dft", "energy_above_hull_meV_per_atom": 59, "magnetic_order": "antiferromagnetic"}, "notes_on_the_results": {"notes": ["By Löwdin's projections, Cl1's p orbital along the axis of Vzz holds 1.64 electrons, and the two across it 1.89 each on average; Cl2's p orbital along the axis of Vzz holds 1.61 electrons, and the two across it 1.86 each on average; Cl3's p orbital along the axis of Vzz holds 1.61 electrons, and the two across it 1.89 each on average. These counts move charge from anions to cations, so they compare only between sites with like neighbours, and to about 0.03 electron. In our tests such counts followed large changes of a gradient, but not always those of about 10%.", "Where the asymmetry is near 1, Vzz's sign and axis say little."]}, "run_times": {"this_property": ["r²SCAN+rVV10 single point with electric field gradients (24 atoms, 72 k-points, spin-polarised): 67 s on 16 vCPUs (Intel Xeon).", "r²SCAN+rVV10 single point (24 atoms, 72 k-points, spin-polarised): 2.3 min on 16 vCPUs (Intel Xeon).", "Together these used 54 vCPU-minutes."]}}